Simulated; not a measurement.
{"formula": "Ba3MgSb2O9", "space_group": "P6_3/mmc", "property": "band gap", "method": {"name": "HSE06, without phonons or spin–orbit coupling, but for the values that name the coupling", "program": "dft"}, "notes": ["The change that spin–orbit coupling makes to the gap is from HSE06 made self-consistent with it."], "values": {"band_gap_eV": 4.82, "gap_type": "direct", "valence_top_at": "Γ", "conduction_bottom_at": "Γ", "least_direct_gap_eV": 4.82, "band_gap_with_spin_orbit_eV": 4.82, "least_direct_gap_with_spin_orbit_eV": 4.82}, "structure": {"cell": {"a": 5.859, "c": 14.459}, "sites": [["Ba", "2b", 0, 0, 0.25], ["Ba", "4f", "1/3", "2/3", 0.0891], ["Mg", "2a", 0, 0, 0], ["Sb", "4f", "1/3", "2/3", 0.6512], ["O", "6h", 0.5185, 0.037, 0.25], ["O", "12k", 0.1692, 0.3384, 0.5837]], "relaxed_in": "r²SCAN", "starting_structure": "a measured one from the Crystallography Open Database"}, "ground_state": {"method": "r²SCAN", "program": "dft", "energy_above_hull_meV_per_atom": 0, "band_gap_eV": 3.8, "band_gap_with_spin_orbit_eV": 3.81, "magnetic_order": "none"}, "notes_on_the_results": {"on_the_method": {"known_error": "In our tests on crystals other than halides to which it gave 4 to 6 eV, HSE06 missed 14 measured band gaps by 0.4 eV on average, nearly always too narrow, and 28 edges of absorption by as much, either way."}}, "run_times": {"this_property": ["HSE06 single point with band energies (30 atoms, 32 k-points, bands at 1 k-point): 40 s on 16 vCPUs (AMD EPYC).", "HSE06 single point (30 atoms, 18 k-points): 18 s on 16 vCPUs (AMD EPYC).", "HSE06+SOC single point (30 atoms, 18 k-points): 84 s on 32 vCPUs (AMD EPYC).", "Together these used 60 vCPU-minutes."]}}